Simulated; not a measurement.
{"formula": "Bi3B5O12", "space_group": "Pnma", "property": "point defect", "of": {"defect": "Pb on Bi's site", "site": ["Bi", "4c", 0.0374, 0.25, 0.1857]}, "method": {"name": "HSE06 supercell at one k-point, with the atoms held where r²SCAN+rVV10 left them after a search in PBEsol, and corrected for its size", "program": "VASP 6.6.1, with our DFT code for the band gap and the permittivities, and pydefect 0.10.1 for the correction", "known_error": "Only two deep acceptors' levels were checked, which were 0.06 and 0.13 eV deeper than measured; it binds localised holes less deeply than our study in r²SCAN, by up to 2 eV in the widest gaps."}, "notes": ["Charges from +1 to −1 were calculated, in a supercell of 160 atoms whose images lie 10.1 Å apart. There, at one mean-value k-point, away from Γ, VASP relaxed eleven defect structures with PBEsol, and then, with r²SCAN+rVV10, the best at each charge that the defect held. A relaxation stops, often at its first step in the second functional, once it is predicted to gain under 4 meV more in the first or 8 meV in the second, and that gain is counted. One that runs out of steps may have up to 50 meV left. The size correction (after Kumagai and Oba) uses a static permittivity of 9.3 to 16.3 by axis. Of two sites it is on the one that is lowest at a charge of −1, by 0.29 eV in PBEsol. Its other charges were started only there, and on another site its levels may differ.", "Spin–orbit coupling is left out, and could move a level in the 6p shell of Pb by half an eV or more, though hardly one in its 6s shell.", "Only the nearest neighbours are listed, so longer bonds may be left out.", "In such a compound of Bi, HSE06's gap may be too wide as well as too narrow, and the levels' depths err with it.", "The remaining notes are on the crystal's structure and ground state.", "Without spin–orbit coupling, a wide gap in r²SCAN+rVV10 of an oxide of Bi is typically within about 10% of the measured edge of absorption.", "With spin–orbit coupling a gap in r²SCAN+rVV10 is usually too narrow, so it needn't be nearer the real one than the gap without."], "caution": "Some of these results are doubtful; see the notes after them.", "structure": {"cell": {"a": 6.524, "b": 7.714, "c": 18.446}, "sites": [["Bi", "4c", 0.0374, 0.25, 0.1857], ["Bi", "8d", 0.0136, 0.5149, 0.5968], ["B", "4c", 0.2043, 0.25, 0.9888], ["B", "4c", 0.3315, 0.25, 0.4812], ["B", "4c", 0.4352, 0.25, 0.6109], ["B", "8d", 0.1285, 0.5954, 0.2313], ["O", "4c", 0.0291, 0.25, 0.0405], ["O", "4c", 0.1378, 0.25, 0.9141], ["O", "4c", 0.1849, 0.25, 0.4265], ["O", "4c", 0.276, 0.25, 0.5532], ["O", "4c", 0.3399, 0.25, 0.1476], ["O", "4c", 0.3789, 0.25, 0.7692], ["O", "8d", 0.1126, 0.5932, 0.1569], ["O", "8d", 0.1488, 0.057, 0.2666], ["O", "8d", 0.1739, 0.5914, 0.5011]], "relaxed_in": "r²SCAN+rVV10", "starting_structure": "a calculated one from the Materials Project"}, "values": {"host_band_gap_eV": 4.7, "stable_charges": null, "transition_levels": [{"charges": "+1/-1", "above_valence_band_eV": null, "below_conduction_band_eV": null}]}, "ground_state": {"method": "r²SCAN+rVV10", "program": "our DFT code", "energy_above_hull_meV_per_atom": 16, "magnetic_order": "none"}, "notes_on_the_results": {"notes": ["VASP then ran HSE06 on three of the defect's structures and on the perfect cell, with the atoms held. Those are the states that were stable in r²SCAN or might become so, and the hybrid hasn't tested any other charge. The valence-band top is the perfect cell's highest level, moved by r²SCAN's step from its k-point to the true top, and the gap of 4.7 eV is HSE06's by our DFT code. These values leave out spin–orbit coupling, which narrows the ground state's gap by 0.42 eV.", "As the Fermi level rises through the gap, the defect's charge seems to go from +1 to −1. (+1/−1) isn't settled: at a charge of 0, the study in r²SCAN, with self-interaction taken out, traps its hole, and the hybrid binds it less than that study does, and by under 0.6 eV if at all, on a structure from that study. Whatever that state's energy, the charges +1 and −1 cross 0.47 eV above the valence-band top and 4.23 eV below the conduction-band bottom, so the acceptor level is at least that deep. The charge of +1 may not be stable at all, since the state at a charge of 0 may lie lower.", "Counting from the valence-band top, the study from r²SCAN+rVV10's energies, in the same gap, has (0/−1) at 0.90 eV. That study's energy at a charge of 0 isn't plain r²SCAN's, whose self-interaction tends to spread a carrier. The trapped hole's energy is taken from its orbital, as calculated in the same structure without that carrier.", "At a charge of −1, it has 4 O at 2.26 to 2.75 Å, where Bi had 4 O at 2.09 to 2.68 Å. At a charge of +1, it has 8 O at 2.42 to 2.82 Å and 1 B at 2.88 Å, where Bi had 5 O at 2.09 to 2.74 Å and 1 B at 2.86 Å, and lies 0.5 Å off the site, and 2 O atoms have moved 0.8 to 1.0 Å off their sites, and two O have formed a bond of 1.49 Å.", "At a charge of +1, HSE06 leaves a force of 0.7 eV/Å, net of any in the perfect cell, on an atom, so that state might gain up to some tenths of an eV by relaxing. With self-interaction taken out, the study in r²SCAN traps a hole 0.90 eV from the valence-band top, at a charge of 0. Methods can differ by half an eV or more on such a carrier, even on one structure.", "These further numbers aren't settled. A state at a charge of 0 isn't counted, since a carrier is bound less than in r²SCAN with its self-interaction taken out. If it is counted, then by HSE06's own states, at +1, 0 and −1, the metastable (0/−1) lies 0.36 eV above the valence-band top.", "No starting structure put a second hole into the first one's distortion, so a state with two may lie lower than any here, which would deepen its level or add one.", "The remaining notes are on the crystal's structure and ground state.", "The ground state's band edges weren't searched for again with spin–orbit coupling, so its gap with that may be too wide."]}, "run_times": {"this_property": ["Our DFT code, r²SCAN single point, 2 runs (80 atoms): 17 s (12 k-points) and 36 s (48 k-points) on 16 vCPUs (AMD EPYC).", "Our DFT code, r²SCAN single point with band energies, 3 runs (80 atoms, 12 k-points): from 23 s (bands at 7 k-points) to 51 s (bands at 22 k-points) on 16 vCPUs, summing to 1.7 min.", "Our DFT code, HSE06 single point with band energies (80 atoms, 9 k-points, bands at 5 k-points): 8.7 min on 32 vCPUs (AMD EPYC).", "Our DFT code, r²SCAN single point with band energies (80 atoms, 30 k-points, bands at 4 k-points): 28 s on 16 vCPUs (Intel Xeon Platinum 8375C).", "Our DFT code, r²SCAN DFPT Γ-point phonons, permittivity and Born charges with their ground state (80 atoms, 12 k-points, further k-points of its own for the field's response): 4.8 min on 16 vCPUs (AMD EPYC).", "pydefect, finite-size charge corrections, 21 runs: 2 to 12 s each on 4 vCPUs, summing to 80 s.", "Its runs, timed or not, include those on the perfect crystal, and the semilocal search for the defect's structures."]}}